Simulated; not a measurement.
{"formula": "CdIn4P4S", "space_group": "R3m", "property": "quasiparticle band gap", "method": {"name": "G₀W₀ from r²SCAN, without phonons or spin–orbit coupling, but for the values that name the coupling", "program": "dft", "known_error": "In our tests on 16 semiconductors with heavy atoms, none an oxide, G₀W₀ from r²SCAN missed the measured band gap by 0.2 eV on average without spin–orbit coupling, and by 0.13 with it."}, "notes": ["For the gap with spin–orbit coupling, each band edge is moved as the coupling moves it in r²SCAN.", "The DFT code gives the quasiparticle levels, and our own scripts extrapolate them in plane waves and k-points and interpolate them onto a denser mesh of k-points."], "values": {"band_gap_eV": 1.35, "gap_type": "direct", "valence_top_at": "Γ", "conduction_bottom_at": "Γ", "least_direct_gap_eV": 1.35, "numerical_error_eV": 0.07, "quasiparticle_weight_at_valence_top": 0.76, "quasiparticle_weight_at_conduction_bottom": 0.78, "gap_between_the_same_states_in_r²SCAN_eV": 0.96, "gap_between_the_same_states_with_bare_exchange_eV": 6.1, "band_gap_with_spin_orbit_eV": 1.32, "least_direct_gap_with_spin_orbit_eV": 1.32}, "structure": {"cell": {"a": 4.156, "c": 50.997}, "sites": [["Cd", "3a", 0, 0, 0], ["In", "3a", 0, 0, 0.1988], ["In", "3a", 0, 0, 0.3988], ["In", "3a", 0, 0, 0.5985], ["In", "3a", 0, 0, 0.7988], ["P", "3a", 0, 0, 0.0491], ["P", "3a", 0, 0, 0.2492], ["P", "3a", 0, 0, 0.4491], ["P", "3a", 0, 0, 0.8491], ["S", "3a", 0, 0, 0.6475]], "relaxed_in": "r²SCAN+rVV10", "starting_structure": "a calculated one, made by putting other elements into a structure from the Materials Project or the Crystallography Open Database and relaxing it with the learned potential PET-OMat"}, "ground_state": {"method": "r²SCAN+rVV10", "program": "dft", "energy_above_hull_meV_per_atom": 8, "band_gap_eV": 0.93, "magnetic_order": "none"}, "notes_on_the_results": {"notes": ["G₀W₀ starts from r²SCAN without rVV10, whose gap on this structure is 0.96 eV.", "On 49 k-points, with the screening and the empty bands cut off at 100 eV, G₀W₀'s gap is an unconverged 1.31 eV. Extrapolating the mesh, from 25 and 49 points, changes that by +0.05 eV. Extrapolating the basis, by runs with harder PAW files and cutoffs of up to 260 eV on a coarser mesh, and by a remainder that is fitted to higher cutoffs in small cells, changes it by −0.01 eV. The numerical error is about ±0.07 eV, mostly from the basis."]}, "run_times": {"this_property": ["G₀W₀@r²SCAN quasiparticle energies with their ground state, 4 runs (10 atoms): from 12 s (4 k-points, 626 bands, 100 eV screening cutoff) to 53 s (25 k-points, 626 bands, 100 eV screening cutoff) on 4 vCPUs (AMD EPYC), summing to 2.2 min.", "G₀W₀@r²SCAN quasiparticle energies with their ground state, 2 runs (10 atoms): 21 s (4 k-points, 2,486 bands, 260 eV screening cutoff) and 33 s (49 k-points, 626 bands, 100 eV screening cutoff) on 16 vCPUs (AMD EPYC).", "r²SCAN+rVV10 single point with band energies (10 atoms, 121 k-points, bands at 11 k-points): 12 s on 4 vCPUs (AMD EPYC).", "r²SCAN single point, 2 runs (10 atoms): 7 s (49 k-points) and 16 s (196 k-points) on 4 vCPUs (AMD EPYC).", "r²SCAN single point with band energies, 2 runs (10 atoms, 121 k-points): 10 s (bands at 3 k-points) and 31 s (bands at 72 k-points) on 4 vCPUs (AMD EPYC).", "r²SCAN+SOC single point with band energies (10 atoms, 100 k-points, with a search for the band edges over many further k-points): 22 s on 16 vCPUs (AMD EPYC).", "Together these used 34 vCPU-minutes."]}}